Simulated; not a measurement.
{"fragment": "Ni(CO)", "formula": "NiCO", "covered_by": "Si*, 15 in the cell, or 13.0 a nm²", "face": "NiSi(111)", "about": "Part of a network of reactions for the thermal atomic layer deposition of NiSi on itself. The slab was cut from the crystal at rev-vdW-DF2's lattice (a = 5.156, b = 3.364, c = 5.600 Å), and is 8.2 Å thick, with its lowest 57% of atoms held and Ni and Si outermost. In rev-vdW-DF2 it had the lowest surface energy, by only 1 to 3%, of 39 endings of 9 low-index faces that aren't polar, each in its smallest cell, at chemical potentials midway between those of the film's equilibria with its two neighbouring solids. In rev-vdW-DF2's tests of this slab with Cl, CO and an adatom, a finer k-mesh than the energies' moved an energy of adsorption by up to 0.01 eV (0.8%), a wider cell (where the site was the same) by 0.009 eV (0.7%), and more held layers by 0.03 eV (2.3%), where the percentages are of those energies' mean size.", "method": "Plane-wave PAW DFT in our DFT code. rev-vdW-DF2 made the structures and vibrations, from starts that learned potentials proposed, and r²SCAN+rVV10, optB88-vdW and RPBE are single points on those structures. optB88-vdW is close kin to rev-vdW-DF2, so their agreement shows little. RPBE has no dispersion, so it binds large fragments too weakly, to the slab and to each other. A star marks what is adsorbed. Energies are electronic, with no zero-point energy unless they say so. PET-MAD ran with D3 dispersion. The slab is Ni42Si48, with its lowest 51 atoms held, in a cell of 1.16 nm² by 27.5 Å, with a dipole correction. Its k-mesh is 2×2 shifted for structures and 3×3 shifted for energies, which are extrapolated from a Gaussian smearing of 0.2 eV. Each energy had a search for lower electronic states. rev-vdW-DF2's also tested for a magnet, and the other methods have spin only where it found one. In a bond or a structure the slab's atoms are marked (s) and the layer's (l), and z is from the slab's highest atom under the layer alone. Atoms count as bonded within 1.22 times the sum of their covalent radii plus 0.1 Å, and hollows of different stacking aren't told apart. Wavenumbers are with the slab held still, so by the reduced mass the stretch of a bond to one of its atoms is too low, by up to about half where that atom is much the lighter. The layer is held still too, so the stretch of a heavy atom's bond to one of its light atoms can be several times too low. The layer serves as the surface. Its atoms stay near their places in the lowest arrangement found in which all touch the slab, and none of the slab's moves by over about 1.8 Å. Each energy is taken against that layer alone. Whatever the equation names is added to the whole layer. Whether such a layer would form, or last at a process's temperature, isn't tested here.", "the_layer_alone_in_rev-vdW-DF2": {"copies_by_their_bonds": {"Si to 2 Si": 6, "Si to 2 Ni and 1 Si": 3, "Si to 1 Ni and 2 Si": 3, "Si to 1 Ni and 1 Si": 3}, "contacts_of_bonding_length_between_copies": {"Si–Si": 21}}, "known_errors": ["Against 9 binding energies of H, O and small molecules on Ru, Rh and Ir, derived from measurements, the mean absolute error was 0.33 eV (29% of the mean size) in rev-vdW-DF2, 0.49 (43%) in r²SCAN+rVV10, 0.33 (29%) in optB88-vdW and 0.29 (25%) in RPBE. In rev-vdW-DF2, all of them were too strong. RPBE's error is mostly that of NH₃ and two alkanes, which it binds too weakly or not at all. In rev-vdW-DF2, 7 differences between them of over 0.2 eV (0.61 on average) were 25% off, and 100% had the right sign. So rev-vdW-DF2 missed our pass mark (0.2 eV and 25%, with differences under 50% off and 85% right in sign). Trends between faces are barely tested. No measured case had a halogen, a precursor or a large ligand, or was on Mo or a compound.", "In all 26 whole reactions that were checked against tabulated enthalpies (of metal halides, carbonyls and RuO₄), all four methods put the way from the gaseous precursor to the film too far uphill, by a mean 1.6 to 1.9 eV a molecule (47% to 57% of the mean size). Their spread doesn't show this error, and how it's shared among the steps is unknown.", "That check is of clean faces. Among spectators only two values were checked, water's binding among O on Ru and CO's barrier to burning among O on Rh (with 0.44 of a layer, against the measured 0.5), and the mean absolute error was 0.18 eV (20% of the mean size) in rev-vdW-DF2, 0.33 (37%) in r²SCAN+rVV10, 0.18 (21%) in optB88-vdW and 0.27 (30%) in RPBE. These are too few for a pass.", "A lower arrangement may exist. A fragment that is no step's reactant has seldom had such a start.", "Of 161 random states and tops on covered faces, a search twice as long from another seed found one lower by over 0.1 eV for 29 (18%), by 1.12 eV at most, and only a higher one for 25. It found one for 1 of the 2 that had none.", "In 14 random cases with no spin in the narrower cells, VASP's r²SCAN+rVV10 gave the saddles' heights over their two ends within 0.008 eV of this program's on average (1.0% of their mean size), and 0.04 eV at worst."], "search": "The learned potential PET-MAD relaxed 112 starts, and then 64 changes to the lowest. Another learned potential relaxed the lowest again, with more starts. DFT relaxed 5 of the proposed structures.", "reaction": "Ni(solid) + CH4(g) + H2O(g) → Ni(CO)* + 3 H2(g)", "its_energy_eV": {"covered": {"rev-vdW-DF2": 1.05, "r²SCAN+rVV10": 1.37, "optB88-vdW": 1.03, "RPBE": 1.3, "range": "0.34 eV, 29% of their mean size (0.34 eV without RPBE)", "signs": "agree"}, "clean": {"rev-vdW-DF2": 0.39, "r²SCAN+rVV10": 0.52, "optB88-vdW": 0.34, "RPBE": 0.61}}, "rise_from_the_clean_face_eV": {"rev-vdW-DF2": 0.66, "r²SCAN+rVV10": 0.85, "optB88-vdW": 0.69, "RPBE": 0.69, "range": "0.19 eV, 26% of their mean size (0.19 eV without RPBE)", "signs": "agree"}, "in_rev-vdW-DF2": {"bonded": "Ni to 1 Ni and 5 Si", "bonded_on_the_clean_face": "Ni to 3 Ni and 3 Si", "bonds_to_the_slab_Å": {"Ni1–Si(l)": [2.34, 2.37, 2.38, 2.5], "Ni1–Si(s)": [2.4], "Ni1–Ni(s)": [2.66]}, "own_bonds_Å": {"Ni1–C2": 1.78, "C2–O3": 1.15}, "bader_charge_e": -0.31, "bader_charges_e": {"Ni1": -0.13, "C2": 0.92, "O3": -1.11}, "work_function_eV": {"the_layer_alone": 4.43, "with_it": 4.62}, "wavenumbers_cm-1": "47 52 139 148 195 392 405 476 2015", "structure_Å": "Ni1 0.00 0.00 2.14; C2 0.00 -0.11 3.92; O3 0.03 -0.14 5.07; Ni(s) 0.22 -1.25 -0.20; Si(s) -0.53 1.01 0.03; Si(l) -0.62 -2.40 1.79; Si(l) 1.97 -0.93 1.29; Si(l) 1.73 1.55 1.63; Si(l) -2.22 0.78 1.86"}, "run_times": ["a search for a fragment's layers with the learned potential PET-MAD (111 atoms): 1,681 s on 16 vCPUs (AMD EPYC).", "anneals by molecular dynamics, and relaxations with a learned potential, and not DFT (105 atoms): 44 s on one shared H100.", "relaxations with a learned potential, and not DFT, 2 runs (105 to 108 atoms): 4 to 31 s each on one shared H100.", "rev-vdW-DF2 relaxation of a slab in our DFT code, 9 runs (105 to 108 atoms): 53 to 757 s each on 16 vCPUs (AMD EPYC, Intel Xeon).", "rev-vdW-DF2 single point on a slab in our DFT code, with a search for lower electronic states, 5 runs (105 to 108 atoms): 46 to 740 s each on 16 vCPUs (AMD EPYC, Intel Xeon).", "a search for a fragment's poses with the learned potential PET-MAD (108 atoms): 891 s on 16 vCPUs (Intel Xeon).", "r²SCAN+rVV10 single point on a slab in our DFT code, with a search for lower electronic states, 2 runs (105 to 108 atoms): 226 to 355 s each on 16 vCPUs (AMD EPYC, Intel Xeon).", "optB88-vdW single point on a slab in our DFT code, with a search for lower electronic states, 2 runs (105 to 108 atoms): 62 to 111 s each on 16 vCPUs (AMD EPYC, Intel Xeon).", "RPBE single point on a slab in our DFT code, with a search for lower electronic states, 2 runs (105 to 108 atoms): 66 s each on 16 vCPUs (Intel Xeon).", "rev-vdW-DF2 force constants of an adsorbate by finite differences in our DFT code (108 atoms): 339 s on 16 vCPUs (AMD EPYC)."]}